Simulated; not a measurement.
{"series": "The Hf vacancy on HfAl (CrB type)", "what_changes": "the face", "about": "These values are gathered from the members' own records, and the series may have further members that aren't given here. A pair of members is compared in the methods that have both. The methods disagree on it if two put it in opposite orders, each by more than any stated margin, and it's otherwise too close to tell if one is within that margin. Signs are counted likewise. A percentage is null where the mean size is within the margin. Agreement between methods doesn't show that they're right.", "quantities": [{"quantity": "its migration barrier in the easiest direction, in eV", "methods_and_checks": ["Plane-wave DFT, on the structures of each member's meta-GGA, which began from a learned potential's search. PBEsol and RPBE are single points. A migration barrier is the highest saddle of the lowest route found on which the defect advances without end, over the lowest form that has the same atoms, which needn't lie on that route. The faces are bare and relaxed, and are ideal cuts unless a note says otherwise. A plane's energy here is the mean of an ideal cut's two sides, so a single face of another plane can be lower. This method missed its lab check. The main method differed from 11 measured barriers of a metal's own adatom, on faces of Al, Cu, Ir, Rh and W, by 22% on average (9 too high), and gave no value for 1 more. Our limit for passing is 20%. Vacancies, formation energies and compounds' faces are unchecked."], "members": [{"member": "(001)", "note": "Its cell has 70 sites. In r²SCAN the Hf vacancy on (001) rests at 0 K as Al vacancy and Al on Hf's site, which is 0.39 eV lower, and its barrier counts from there. The search found other magnetic states, lower by up to 0.09 eV in r²SCAN. Their energies are used, but their structures weren't relaxed again. r²SCAN tends to overstate metals' magnetism. In r²SCAN the Al adatom on (001) forms for under 0.15 eV, so in equilibrium this face wouldn't stay as it was cut. In r²SCAN the Hf adatom on (001) forms for under 0.15 eV, so in equilibrium this face wouldn't stay as it was cut.", "r²SCAN": 1.72, "PBEsol": 1.71, "RPBE": 1.53}, {"member": "(111)"}]}, {"quantity": "its activation energy in the easiest direction, with its effective formation from the bulk at the exact composition, in eV", "methods_and_checks": ["Plane-wave DFT, on the structures of each member's meta-GGA, which began from a learned potential's search. PBEsol and RPBE are single points. A migration barrier is the highest saddle of the lowest route found on which the defect advances without end, over the lowest form that has the same atoms, which needn't lie on that route. The faces are bare and relaxed, and are ideal cuts unless a note says otherwise. A plane's energy here is the mean of an ideal cut's two sides, so a single face of another plane can be lower. This method missed its lab check. The main method differed from 11 measured barriers of a metal's own adatom, on faces of Al, Cu, Ir, Rh and W, by 22% on average (9 too high), and gave no value for 1 more. Our limit for passing is 20%. Vacancies, formation energies and compounds' faces are unchecked."], "members": [{"member": "(001)", "note": "Its cell has 70 sites. In r²SCAN the Hf vacancy on (001) rests at 0 K as Al vacancy and Al on Hf's site, which is 0.39 eV lower, and its barrier counts from there. The search found other magnetic states, lower by up to 0.09 eV in r²SCAN. Their energies are used, but their structures weren't relaxed again. r²SCAN tends to overstate metals' magnetism. In r²SCAN the Al adatom on (001) forms for under 0.15 eV, so in equilibrium this face wouldn't stay as it was cut. In r²SCAN the Hf adatom on (001) forms for under 0.15 eV, so in equilibrium this face wouldn't stay as it was cut.", "r²SCAN": 2.47, "PBEsol": 2.41, "RPBE": 2.22}, {"member": "(111)"}]}]}